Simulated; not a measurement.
{"formula": "Ba2Ag7Ga2", "space_group": "C2/m", "property": "plasma frequency and Fermi velocity", "method": {"name": "r²SCAN", "program": "The DFT code and BoltzTraP2 26.3.1", "known_error": "In our tests on 28 metals, its plasma frequencies missed the measured ones by 13% in the median and were mostly too high, most of all in the magnets Fe and FeSn, at 1.7 and 2.6 times the measured."}, "notes": ["BoltzTraP2 interpolated the bands from 1721 irreducible k-points. The sums over the Fermi surface are at 300 K, without spin–orbit coupling. The plasma frequency is Drude's, unscreened. All electrons are taken to have one mean free path λ, which isn't calculated. Correlations that make electrons heavier are left out."], "values": {"plasma_frequency_eV": 3.62, "rms_fermi_velocity_1e5_m_per_s": 5.49, "resistivity_times_mean_free_path_1e-16_ohm_m2": 21.7, "lowest_plasma_frequency_eV": 3.07, "highest_plasma_frequency_eV": 4.1, "resistivity_times_mean_free_path_along_best_axis_1e-16_ohm_m2": 17.0, "resistivity_times_mean_free_path_along_worst_axis_1e-16_ohm_m2": 29.1}, "structure": {"cell": {"a": 11.823, "b": 7.777, "c": 6.466, "beta": 120.2}, "sites": [["Ba", "4g", 0, 0.2504, 0], ["Ag", "2c", 0, 0, 0.5], ["Ag", "4i", 0.2399, 0, 0.9479], ["Ag", "8j", 0.1443, 0.3144, 0.6231], ["Ga", "4i", 0.2254, 0, 0.5295]], "relaxed_in": "r²SCAN", "starting_structure": "a calculated one from the Alexandria database"}, "ground_state": {"method": "r²SCAN", "program": "dft", "energy_above_hull_meV_per_atom": 82, "magnetic_order": "none"}, "notes_on_the_results": {"notes": ["The plasma frequency is 4.10 eV at 15° from [10−1], 3.63 along b and 3.07 at 22° from [101], with a root mean square of 3.62. On their own k-mesh, these sums have 0.39 states per eV and atom at the Fermi level.", "The resistivity times λ is 17.0 × 10⁻¹⁶ Ω m² at 14° from [10−1], 22.3 along b and 29.1 at 23° from [101], with a harmonic mean of 21.7."]}, "run_times": {"this_property": ["r²SCAN single point with band energies, 8 runs (11 atoms, 180 k-points): from 27 s (bands at 88 k-points) to 89 s (bands at 860 k-points) on 16 vCPUs (Intel Xeon), summing to 7.2 min.", "BoltzTraP2, band interpolation and Boltzmann transport, 4 runs (11 atoms, 5 bands): from 4 s (88 irreducible k-points) to 14 s (1,721 irreducible k-points) on 4 vCPUs (Intel Xeon), summing to 28 s.", "Together these used 1.9 vCPU-hours."]}}